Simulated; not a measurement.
{"fragment": "AlH(CH3)", "formula": "AlCH4", "covered_by": "I*, 6 in the cell, or 5.2 a nm²", "face": "Al₃Sc(111)", "about": "Part of a network of reactions for the thermal atomic layer deposition of Al3Sc on itself. The slab was cut from the crystal at rev-vdW-DF2's lattice (a = 4.094 Å), and is 7.3 Å thick, with its lowest 50% of atoms held and Al and Sc outermost. In rev-vdW-DF2 it had the lowest surface energy of 9 endings of 5 low-index faces that aren't polar, each in its smallest cell, at chemical potentials midway between those of the film's equilibria with its two neighbouring solids. In rev-vdW-DF2's tests of this slab with Cl, CO and an adatom, a finer k-mesh than the energies' moved an energy of adsorption by up to 0.03 eV (2.3%), a wider cell (where the site was the same) by 0.04 eV (2.8%), and more held layers by 0.11 eV (7.6%), where the percentages are of those energies' mean size.", "method": "Plane-wave PAW DFT in our DFT code. rev-vdW-DF2 made the structures and vibrations, from starts that learned potentials proposed, and r²SCAN+rVV10, optB88-vdW and RPBE are single points on those structures. optB88-vdW is close kin to rev-vdW-DF2, so their agreement shows little. RPBE has no dispersion, so it binds large fragments too weakly, to the slab and to each other. A star marks what is adsorbed. Energies are electronic, with no zero-point energy unless they say so. PET-MAD ran with D3 dispersion. The slab is Al48Sc16, with its lowest 32 atoms held, in a cell of 1.16 nm² by 25 Å, with a dipole correction. Its k-mesh is 2×2 shifted for structures and 3×3 shifted for energies, which are extrapolated from a Gaussian smearing of 0.2 eV. Each energy had a search for lower electronic states. rev-vdW-DF2's also tested for a magnet, and the other methods have spin only where it found one. In a bond or a structure the slab's atoms are marked (s) and the layer's (l), and z is from the slab's highest atom under the layer alone. Atoms count as bonded within 1.22 times the sum of their covalent radii plus 0.1 Å, and hollows of different stacking aren't told apart. Wavenumbers are with the slab held still, so by the reduced mass the stretch of a bond to one of its atoms is too low, by up to about half where that atom is much the lighter. The layer is held still too, so the stretch of a heavy atom's bond to one of its light atoms can be several times too low. The layer's copies are spectators, and whatever the equation names is added to them. Every structure has that same count, which stay whole on the slab but are arranged anew, and its energy is taken against the layer alone, as its own search arranged it, which needn't be the lowest way. What is added can squeeze the spectators into the rest of a small cell, which can cost more than on a wide face at this coverage. Only a metal atom that is added, bare or in a complex, may bond to spectators, and not if one of its ligands is their like. Any other bond to one counts as another species, and so as another step. Whether such a layer would form, or last at a process's temperature, isn't tested here.", "the_layer_alone_in_rev-vdW-DF2": {"copies_by_their_bonds": {"I to 2 Al and 1 Sc": 4, "I to 1 Al and 1 Sc": 2}}, "known_errors": ["Against 9 binding energies of H, O and small molecules on Ru, Rh and Ir, derived from measurements, the mean absolute error was 0.33 eV (29% of the mean size) in rev-vdW-DF2, 0.49 (43%) in r²SCAN+rVV10, 0.33 (29%) in optB88-vdW and 0.29 (25%) in RPBE. In rev-vdW-DF2, all of them were too strong. RPBE's error is mostly that of NH₃ and two alkanes, which it binds too weakly or not at all. In rev-vdW-DF2, 7 differences between them of over 0.2 eV (0.61 on average) were 25% off, and 100% had the right sign. So rev-vdW-DF2 missed our pass mark (0.2 eV and 25%, with differences under 50% off and 85% right in sign). Trends between faces are barely tested. No measured case had a halogen, a precursor or a large ligand, or was on Mo or a compound.", "In all 26 whole reactions that were checked against tabulated enthalpies (of metal halides, carbonyls and RuO₄), all four methods put the way from the gaseous precursor to the film too far uphill, by a mean 1.6 to 1.9 eV a molecule (47% to 57% of the mean size). Their spread doesn't show this error, and how it's shared among the steps is unknown.", "That check is of clean faces. Among spectators only two values were checked, water's binding among O on Ru and CO's barrier to burning among O on Rh (with 0.44 of a layer, against the measured 0.5), and the mean absolute error was 0.18 eV (20% of the mean size) in rev-vdW-DF2, 0.33 (37%) in r²SCAN+rVV10, 0.18 (21%) in optB88-vdW and 0.27 (30%) in RPBE. These are too few for a pass.", "A lower arrangement may exist. A fragment that is no step's reactant has seldom had such a start.", "Of 161 random states and tops on covered faces, a search twice as long from another seed found one lower by over 0.1 eV for 29 (18%), by 1.12 eV at most, and only a higher one for 25. It found one for 1 of the 2 that had none.", "In 14 random cases with no spin in the narrower cells, VASP's r²SCAN+rVV10 gave the saddles' heights over their two ends within 0.008 eV of this program's on average (1.0% of their mean size), and 0.04 eV at worst."], "search": "The learned potential PET-MAD relaxed 64 starts, and then 32 changes to the lowest. Some were set aside, as it broke up (9 starts); a spectator rose out of contact with the slab (5 starts). Another learned potential relaxed the lowest again. DFT relaxed 5 of the proposed structures.", "reaction": "Al(solid) + CH4(g) → AlH(CH3)*", "its_energy_eV": {"covered": {"rev-vdW-DF2": 0.01, "r²SCAN+rVV10": 0.0, "optB88-vdW": -0.15, "RPBE": 0.56, "range": "0.71 eV, 394% of their mean size (0.16 eV without RPBE)", "signs": "differ, but only by RPBE's"}, "clean": {"rev-vdW-DF2": -0.32, "r²SCAN+rVV10": -0.3, "optB88-vdW": -0.45, "RPBE": 0.06}}, "rise_from_the_clean_face_eV": {"rev-vdW-DF2": 0.33, "r²SCAN+rVV10": 0.3, "optB88-vdW": 0.3, "RPBE": 0.5, "range": "0.20 eV, 56% of their mean size (0.03 eV without RPBE)", "signs": "agree"}, "in_rev-vdW-DF2": {"bonded": "Al to 2 Al and 1 Sc; H to 1 Al; Al to a spectator's I", "bonded_on_the_clean_face": "Al to 2 Al and 1 Sc; H to 1 Sc", "bonds_to_the_slab_Å": {"Al1–Al(s)": [2.65, 2.72], "Al1–Sc(s)": [3.2], "H6–Al(s)": [1.75]}, "own_bonds_Å": {"Al1–C2": 1.96, "C2–H3": 1.1, "C2–H4": 1.1, "C2–H5": 1.1, "Al1–H6": 1.75}, "bader_charge_e": 0.11, "bader_charges_e": {"Al1": 1.64, "C2": -0.71, "H3": 0.01, "H4": 0.01, "H5": 0.01, "H6": -0.86}, "work_function_eV": {"the_layer_alone": 4.58, "with_it": 4.58}, "wavenumbers_cm-1": "82 98 118 151 180 244 486 617 646 662 1156 1190 1288 1390 1391 2935 3017 3019", "to_the_nearest_spectators_Å": ["Al1–I(l) 2.63", "H6–I(l) 3.06", "H3–I(l) 3.46"], "structure_Å": "Al1 0.00 0.00 2.12; C2 -0.78 -1.04 3.60; H3 -1.75 -1.47 3.30; H4 -0.93 -0.39 4.47; H5 -0.11 -1.87 3.89; H6 -1.21 1.16 1.66; Sc(s) 1.90 1.22 -0.14; Al(s) -1.02 1.24 -0.08; Al(s) 0.46 -1.29 -0.15; I(l) 2.04 1.47 2.89; I(l) -1.04 4.15 2.30; I(l) -4.83 -2.67 2.28"}, "doubts": ["Some of these results are doubtful; see the notes after them."], "notes_on_the_results": {"doubts": ["In rev-vdW-DF2 1 of 5 starts of AlH(CH3)* on the clean face didn't stay as they were. The lowest of those became Al(CH3)* + H*, 0.14 eV above the given state, which may be short-lived."]}, "run_times": ["a search for a fragment's layers with the learned potential PET-MAD (76 atoms): 1,589 s on 16 vCPUs (AMD EPYC).", "anneals by molecular dynamics, and relaxations with a learned potential, and not DFT (70 atoms): 92 s on one shared H100.", "relaxations with a learned potential, and not DFT, 2 runs (70 to 76 atoms): 1 s each on one shared H100.", "rev-vdW-DF2 relaxation of a slab in our DFT code, 10 runs (70 to 76 atoms): 42 to 296 s each on 16 vCPUs (AMD EPYC, Intel Xeon).", "rev-vdW-DF2 single point on a slab in our DFT code, with a search for lower electronic states, 4 runs (70 to 76 atoms): 21 to 372 s each on 16 vCPUs (AMD EPYC, Intel Xeon).", "a search for a fragment's poses with the learned potential PET-MAD (70 atoms): 200 s on 16 vCPUs (AMD EPYC).", "a search for a fragment's poses among spectators with the learned potential PET-MAD (76 atoms): 430 s on 16 vCPUs (Intel Xeon).", "r²SCAN+rVV10 single point on a slab in our DFT code, with a search for lower electronic states, 2 runs (70 to 76 atoms): 138 to 171 s each on 16 vCPUs (Intel Xeon).", "optB88-vdW single point on a slab in our DFT code, with a search for lower electronic states, 2 runs (70 to 76 atoms): 25 to 30 s each on 16 vCPUs (AMD EPYC).", "RPBE single point on a slab in our DFT code, with a search for lower electronic states, 2 runs (70 to 76 atoms): 22 to 24 s each on 16 vCPUs (AMD EPYC).", "rev-vdW-DF2 force constants of an adsorbate by finite differences in our DFT code (76 atoms): 453 s on 16 vCPUs (Intel Xeon)."]}